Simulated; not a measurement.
{"formula": "Ca2Pd4Sn3", "space_group": "Cmce", "property": "band gap", "method": {"name": "HSE06, without phonons or spin–orbit coupling", "program": "dft", "known_error": "In our tests HSE06 closed several narrow gaps, of up to 0.3 eV, and an optical one of 0.75 eV. A zero can also be false where the real crystal has a lower symmetry."}, "values": {"band_gap_eV": 0.0, "band_gap_with_spin_orbit_eV": null}, "structure": {"cell": {"a": 6.13, "b": 16.363, "c": 7.443}, "sites": [["Ca", "8f", 0, 0.0992, 0.4115], ["Pd", "8e", 0.25, 0.4276, 0.25], ["Pd", "8f", 0, 0.1691, 0.0163], ["Sn", "4a", 0, 0, 0], ["Sn", "8e", 0.25, 0.2608, 0.25]], "relaxed_in": "r²SCAN", "starting_structure": "a calculated one from the Open Quantum Materials Database"}, "ground_state": {"method": "r²SCAN", "program": "dft", "energy_above_hull_meV_per_atom": 12, "band_gap_eV": 0.0, "band_gap_with_spin_orbit_eV": 0.0, "magnetic_order": "none"}, "notes_on_the_results": {"notes": ["HSE06 with spin–orbit coupling wasn't run, since so plain a metal would have no gap with it either."]}, "run_times": {"this_property": ["HSE06 single point with band energies (18 atoms, 48 k-points, bands at 10 k-points): 11 min on 16 vCPUs (Intel Xeon Platinum 8375C)."]}}